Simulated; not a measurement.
{"series": "The ions of RuClX, in the gas", "what_changes": "the ligand X", "about": "These values are gathered from the members' own records, and the series may have further members that aren't given here. A pair of members is compared in the methods that have both. The methods disagree on it if two put it in opposite orders, each by more than any stated margin, and it's otherwise too close to tell if one is within that margin. Signs are counted likewise. A percentage is null where the mean size is within the margin. Agreement between methods doesn't show that they're right.", "quantities": [{"quantity": "the vertical ionisation energy, in eV", "methods_and_checks": ["Single points in PySCF, in a triple-zeta basis with diffuse functions (quadruple zeta for CCSD(T)), on ωB97X-D3(BJ) structures, with a shared spin–orbit shift and, unless the value is vertical, zero-point energy. A member may never have been made. The check that follows covers only the members that are marked as within it. On 24 measured vertical ionisation energies of transition metals' compounds (d⁰ and d¹⁰ halides and oxides, metallocenes and two carbonyls), ωB97M-V is off by a mean of 0.22 eV (2.3%), which passes the limit of 5% that was set beforehand, as do its trends."], "members": [{"member": "RuCpCl (X = Cp)", "ωB97M-V": 7.95, "PBE0-D3(BJ)": 7.78, "r²SCAN-D4": 7.71, "B2GP-PLYP-D3(BJ)": 7.87, "CCSD(T)": 8.03}, {"member": "RuHCl (X = H)", "note": "The methods disagree on the spin of RuHCl: the triplet is lower in ωB97M-V, by up to 0.05 eV. The relaxed RuHCl is taken as the quintet in every method.", "ωB97M-V": 9.97, "PBE0-D3(BJ)": 9.71, "r²SCAN-D4": 9.54, "B2GP-PLYP-D3(BJ)": 9.78, "CCSD(T)": 9.74}, {"member": "RuMeCl (X = Me)", "note": "In the reference determinant of CCSD(T), RuMeCl⁺ at the neutral's structure is a mixture of spins (⟨S²⟩ is 4.17, against 3.75 for a pure quartet), which makes CCSD(T) and B2GP-PLYP-D3(BJ) less sure. The triplet of RuMeCl lies too close to its quintet to be sure of its spin.", "ωB97M-V": 9.08, "PBE0-D3(BJ)": 9.05, "r²SCAN-D4": 8.92, "B2GP-PLYP-D3(BJ)": 9.25, "CCSD(T)": 9.24}, {"member": "RuFCl (X = F)", "ωB97M-V": 10.58, "PBE0-D3(BJ)": 10.29, "r²SCAN-D4": 10.04, "B2GP-PLYP-D3(BJ)": 10.35, "CCSD(T)": 10.31}, {"member": "RuCl2 (X = Cl)", "ωB97M-V": 10.28, "PBE0-D3(BJ)": 9.93, "r²SCAN-D4": 9.69, "B2GP-PLYP-D3(BJ)": 9.98, "CCSD(T)": 9.99}, {"member": "RuClBr (X = Br)", "ωB97M-V": 10.08, "PBE0-D3(BJ)": 9.7, "r²SCAN-D4": 9.47, "B2GP-PLYP-D3(BJ)": 9.73, "CCSD(T)": 9.77}, {"member": "RuCl(NH2) (X = NH2, amido)", "note": "In ωB97M-V, RuCl(NH2)⁺ at the neutral's structure is a mixture of spins (⟨S²⟩ is 4.25, against 3.75 for a pure quartet), and no energy is corrected for that.", "ωB97M-V": 8.84, "PBE0-D3(BJ)": 8.7, "r²SCAN-D4": 8.52, "B2GP-PLYP-D3(BJ)": 8.93, "CCSD(T)": 8.8}, {"member": "RuCl(OH) (X = OH, hydroxo)", "ωB97M-V": 9.91, "PBE0-D3(BJ)": 9.6, "r²SCAN-D4": 9.38, "B2GP-PLYP-D3(BJ)": 9.67, "CCSD(T)": 9.66}], "agreement": {"margin": 0.05, "all methods": {"on_each_member's_sign": {"agree": 8, "disagree": 0}, "on_each_pair's_order": {"agree": 27, "disagree": 1}}, "PBE0-D3(BJ) against ωB97M-V": {"on_each_member's_sign": {"agree": 8, "disagree": 0}, "on_each_pair's_order": {"agree": 27, "disagree": 0, "too_close_to_tell": 1}, "mean_difference": -0.241, "mean_absolute_difference_as_percent_of_the_mean_size": 2.5, "mean_absolute_difference_in_changes_between_members_as_percent_of_their_mean_size": 13.8}, "r²SCAN-D4 against ωB97M-V": {"on_each_member's_sign": {"agree": 8, "disagree": 0}, "on_each_pair's_order": {"agree": 27, "disagree": 1}, "mean_difference": -0.428, "mean_absolute_difference_as_percent_of_the_mean_size": 4.5, "mean_absolute_difference_in_changes_between_members_as_percent_of_their_mean_size": 19.7}, "B2GP-PLYP-D3(BJ) against ωB97M-V": {"on_each_member's_sign": {"agree": 8, "disagree": 0}, "on_each_pair's_order": {"agree": 27, "disagree": 0, "too_close_to_tell": 1}, "mean_difference": -0.141, "mean_absolute_difference_as_percent_of_the_mean_size": 2.2, "mean_absolute_difference_in_changes_between_members_as_percent_of_their_mean_size": 21.3}, "CCSD(T) against ωB97M-V": {"on_each_member's_sign": {"agree": 8, "disagree": 0}, "on_each_pair's_order": {"agree": 27, "disagree": 0, "too_close_to_tell": 1}, "mean_difference": -0.144, "mean_absolute_difference_as_percent_of_the_mean_size": 2.1, "mean_absolute_difference_in_changes_between_members_as_percent_of_their_mean_size": 20.4}}}, {"quantity": "the adiabatic ionisation energy, in eV", "methods_and_checks": ["Single points in PySCF, in a triple-zeta basis with diffuse functions (quadruple zeta for CCSD(T)), on ωB97X-D3(BJ) structures, with a shared spin–orbit shift and, unless the value is vertical, zero-point energy. A member may never have been made. Each ion has the lowest form that any start reached. Other isomers weren't searched for, and may lie lower. The check that follows covers only the members that are marked as within it. On 23 measured adiabatic ionisation energies of transition metals' compounds (small oxides, carbonyls, Cp compounds and three monofluorides), ωB97M-V is off by a mean of 0.22 eV (2.9%), which passes the limit of 5% that was set beforehand, as do its trends."], "members": [{"member": "RuCpCl (X = Cp)", "ωB97M-V": 7.79, "PBE0-D3(BJ)": 7.63, "r²SCAN-D4": 7.56, "B2GP-PLYP-D3(BJ)": 7.67, "CCSD(T)": 7.86}, {"member": "RuHCl (X = H)", "note": "The methods disagree on the spin of RuHCl: the triplet is lower in ωB97M-V, by up to 0.05 eV. The relaxed RuHCl is taken as the quintet in every method.", "ωB97M-V": 8.48, "PBE0-D3(BJ)": 8.44, "r²SCAN-D4": 8.36, "B2GP-PLYP-D3(BJ)": 8.43, "CCSD(T)": 8.5}, {"member": "RuMeCl (X = Me)", "note": "The triplet of RuMeCl lies too close to its quintet to be sure of its spin.", "ωB97M-V": 8.18, "PBE0-D3(BJ)": 8.1, "r²SCAN-D4": 7.99, "B2GP-PLYP-D3(BJ)": 8.16, "CCSD(T)": 8.21}, {"member": "RuFCl (X = F)", "ωB97M-V": 10.1, "PBE0-D3(BJ)": 10.01, "r²SCAN-D4": 9.8, "B2GP-PLYP-D3(BJ)": 10.06, "CCSD(T)": 10.16}, {"member": "RuCl2 (X = Cl)", "ωB97M-V": 9.78, "PBE0-D3(BJ)": 9.65, "r²SCAN-D4": 9.43, "B2GP-PLYP-D3(BJ)": 9.64, "CCSD(T)": 9.78}, {"member": "RuClBr (X = Br)", "ωB97M-V": 9.59, "PBE0-D3(BJ)": 9.44, "r²SCAN-D4": 9.22, "B2GP-PLYP-D3(BJ)": 9.42, "CCSD(T)": 9.55}, {"member": "RuCl(NH2) (X = NH2, amido)", "ωB97M-V": 8.52, "PBE0-D3(BJ)": 8.39, "r²SCAN-D4": 8.24, "B2GP-PLYP-D3(BJ)": 8.54, "CCSD(T)": 8.46}, {"member": "RuCl(OH) (X = OH, hydroxo)", "ωB97M-V": 9.18, "PBE0-D3(BJ)": 9.09, "r²SCAN-D4": 8.9, "B2GP-PLYP-D3(BJ)": 9.11, "CCSD(T)": 9.24}], "agreement": {"margin": 0.05, "all methods": {"on_each_member's_sign": {"agree": 8, "disagree": 0}, "on_each_pair's_order": {"agree": 27, "disagree": 1}}, "PBE0-D3(BJ) against ωB97M-V": {"on_each_member's_sign": {"agree": 8, "disagree": 0}, "on_each_pair's_order": {"agree": 27, "disagree": 0, "too_close_to_tell": 1}, "mean_difference": -0.109, "mean_absolute_difference_as_percent_of_the_mean_size": 1.2, "mean_absolute_difference_in_changes_between_members_as_percent_of_their_mean_size": 4.8}, "r²SCAN-D4 against ωB97M-V": {"on_each_member's_sign": {"agree": 8, "disagree": 0}, "on_each_pair's_order": {"agree": 27, "disagree": 0, "too_close_to_tell": 1}, "mean_difference": -0.265, "mean_absolute_difference_as_percent_of_the_mean_size": 3.0, "mean_absolute_difference_in_changes_between_members_as_percent_of_their_mean_size": 9.8}, "B2GP-PLYP-D3(BJ) against ωB97M-V": {"on_each_member's_sign": {"agree": 8, "disagree": 0}, "on_each_pair's_order": {"agree": 27, "disagree": 0, "too_close_to_tell": 1}, "mean_difference": -0.0737, "mean_absolute_difference_as_percent_of_the_mean_size": 0.9, "mean_absolute_difference_in_changes_between_members_as_percent_of_their_mean_size": 7.8}, "CCSD(T) against ωB97M-V": {"on_each_member's_sign": {"agree": 8, "disagree": 0}, "on_each_pair's_order": {"agree": 27, "disagree": 0, "too_close_to_tell": 1}, "mean_difference": 0.0175, "mean_absolute_difference_as_percent_of_the_mean_size": 0.5, "mean_absolute_difference_in_changes_between_members_as_percent_of_their_mean_size": 5.7}}}, {"quantity": "the adiabatic electron affinity, in eV", "methods_and_checks": ["Single points in PySCF, in a triple-zeta basis with diffuse functions (quadruple zeta for CCSD(T)), on ωB97X-D3(BJ) structures, with a shared spin–orbit shift and, unless the value is vertical, zero-point energy. A member may never have been made. Each ion has the lowest form that any start reached. Other isomers weren't searched for, and may lie lower. The check that follows covers only the members that are marked as within it. On 36 measured adiabatic electron affinities of transition metals' compounds (mostly oxides and carbonyls, with only two halides), ωB97M-V is off by a mean of 0.20 eV (9.8%), which passes the limit of 12% that was set beforehand, as do its trends."], "members": [{"member": "RuCpCl (X = Cp)", "note": "The quartet of RuCpCl⁻ lies too close to its doublet to be sure of its spin.", "ωB97M-V": 0.87, "PBE0-D3(BJ)": 0.79, "r²SCAN-D4": 0.81, "B2GP-PLYP-D3(BJ)": 0.74, "CCSD(T)": 0.8}, {"member": "RuHCl (X = H)", "note": "The methods disagree on the spin of RuHCl: the triplet is lower in ωB97M-V, by up to 0.05 eV. The relaxed RuHCl is taken as the quintet in every method.", "ωB97M-V": 2.36, "PBE0-D3(BJ)": 2.1, "r²SCAN-D4": 2.1, "B2GP-PLYP-D3(BJ)": 2.29, "CCSD(T)": 2.27}, {"member": "RuMeCl (X = Me)", "note": "The triplet of RuMeCl lies too close to its quintet to be sure of its spin.", "ωB97M-V": 2.2, "PBE0-D3(BJ)": 1.93, "r²SCAN-D4": 1.93, "B2GP-PLYP-D3(BJ)": 2.15, "CCSD(T)": 2.15}, {"member": "RuFCl (X = F)", "ωB97M-V": 2.36, "PBE0-D3(BJ)": 2.14, "r²SCAN-D4": 2.16, "B2GP-PLYP-D3(BJ)": 2.33, "CCSD(T)": 2.32}, {"member": "RuCl2 (X = Cl)", "ωB97M-V": 2.74, "PBE0-D3(BJ)": 2.48, "r²SCAN-D4": 2.47, "B2GP-PLYP-D3(BJ)": 2.67, "CCSD(T)": 2.65}, {"member": "RuClBr (X = Br)", "ωB97M-V": 2.82, "PBE0-D3(BJ)": 2.54, "r²SCAN-D4": 2.52, "B2GP-PLYP-D3(BJ)": 2.74, "CCSD(T)": 2.73}, {"member": "RuCl(NH2) (X = NH2, amido)", "ωB97M-V": 1.95, "PBE0-D3(BJ)": 1.71, "r²SCAN-D4": 1.75, "B2GP-PLYP-D3(BJ)": 1.92, "CCSD(T)": 1.95}, {"member": "RuCl(OH) (X = OH, hydroxo)", "ωB97M-V": 2.11, "PBE0-D3(BJ)": 1.89, "r²SCAN-D4": 1.93, "B2GP-PLYP-D3(BJ)": 2.09, "CCSD(T)": 2.11}], "agreement": {"margin": 0.05, "all methods": {"on_each_member's_sign": {"agree": 8, "disagree": 0}, "on_each_pair's_order": {"agree": 25, "disagree": 0, "too_close_to_tell": 3}}, "PBE0-D3(BJ) against ωB97M-V": {"on_each_member's_sign": {"agree": 8, "disagree": 0}, "on_each_pair's_order": {"agree": 26, "disagree": 0, "too_close_to_tell": 2}, "mean_difference": -0.229, "mean_absolute_difference_as_percent_of_the_mean_size": 10.5, "mean_absolute_difference_in_changes_between_members_as_percent_of_their_mean_size": 9.7}, "r²SCAN-D4 against ωB97M-V": {"on_each_member's_sign": {"agree": 8, "disagree": 0}, "on_each_pair's_order": {"agree": 25, "disagree": 0, "too_close_to_tell": 3}, "mean_difference": -0.217, "mean_absolute_difference_as_percent_of_the_mean_size": 10.0, "mean_absolute_difference_in_changes_between_members_as_percent_of_their_mean_size": 13.0}, "B2GP-PLYP-D3(BJ) against ωB97M-V": {"on_each_member's_sign": {"agree": 8, "disagree": 0}, "on_each_pair's_order": {"agree": 27, "disagree": 0, "too_close_to_tell": 1}, "mean_difference": -0.06, "mean_absolute_difference_as_percent_of_the_mean_size": 2.8, "mean_absolute_difference_in_changes_between_members_as_percent_of_their_mean_size": 6.3}, "CCSD(T) against ωB97M-V": {"on_each_member's_sign": {"agree": 8, "disagree": 0}, "on_each_pair's_order": {"agree": 26, "disagree": 0, "too_close_to_tell": 2}, "mean_difference": -0.0538, "mean_absolute_difference_as_percent_of_the_mean_size": 2.5, "mean_absolute_difference_in_changes_between_members_as_percent_of_their_mean_size": 6.8}}}, {"quantity": "the peak of the total cross section for ionisation by electrons, in Å²", "methods_and_checks": ["The binary-encounter-Bethe (BEB) model, on PySCF's Hartree–Fock orbitals with its threshold moved to DFT's ionisation energy, or on G₀W₀'s levels from ωB97X-D3(BJ). Both have core potentials beyond Ne. On 1 measured peak cross section of a transition metal's compound, BEB on Hartree–Fock's levels is off by 0.30 Å² (2.0%), but that is too few to judge."], "members": [{"member": "RuCpCl (X = Cp)", "BEB on Hartree–Fock's levels": 18.8, "BEB on G₀W₀'s levels": 22.0}, {"member": "RuHCl (X = H)", "note": "The methods disagree on the spin of RuHCl: the triplet is lower in ωB97M-V, by up to 0.05 eV. The relaxed RuHCl is taken as the quintet in every method.", "BEB on Hartree–Fock's levels": 8.47, "BEB on G₀W₀'s levels": 9.76}, {"member": "RuMeCl (X = Me)", "note": "The triplet of RuMeCl lies too close to its quintet to be sure of its spin.", "BEB on Hartree–Fock's levels": 11.0, "BEB on G₀W₀'s levels": 12.9}, {"member": "RuFCl (X = F)", "BEB on Hartree–Fock's levels": 8.34, "BEB on G₀W₀'s levels": 9.85}, {"member": "RuCl2 (X = Cl)", "BEB on Hartree–Fock's levels": 10.7, "BEB on G₀W₀'s levels": 12.4}, {"member": "RuClBr (X = Br)", "BEB on Hartree–Fock's levels": 11.5, "BEB on G₀W₀'s levels": 13.3}, {"member": "RuCl(NH2) (X = NH2, amido)", "BEB on Hartree–Fock's levels": 10.6, "BEB on G₀W₀'s levels": 12.6}, {"member": "RuCl(OH) (X = OH, hydroxo)", "BEB on Hartree–Fock's levels": 9.54, "BEB on G₀W₀'s levels": 11.3}], "agreement": {"BEB on G₀W₀'s levels against BEB on Hartree–Fock's levels": {"on_each_member's_sign": {"agree": 8, "disagree": 0}, "on_each_pair's_order": {"agree": 26, "disagree": 2}, "mean_difference": 1.9, "mean_absolute_difference_as_percent_of_the_mean_size": 17.0, "mean_absolute_difference_in_changes_between_members_as_percent_of_their_mean_size": 17.7}}}, {"quantity": "the mean static electronic polarisability, in Å³", "methods_and_checks": ["ωB97M-V without its VV10 term, in PySCF, with all electrons in x2c-TZVPPall and diffuse functions. The polarisability is the electronic part alone, from the dipole in small static fields. The check that follows covers only the members that are marked as within it. On 16 measured polarisabilities (of hydrides, halides, three metallocenes and OsO4), ωB97M-V is off by a mean of 0.31 Å³ (3.6%), which passes the limit of 6% that was set beforehand, as do its trends."], "members": [{"member": "RuCpCl (X = Cp)", "ωB97M-V": 14.5}, {"member": "RuHCl (X = H)", "note": "The methods disagree on the spin of RuHCl: the triplet is lower in ωB97M-V, by up to 0.05 eV. The relaxed RuHCl is taken as the quintet in every method.", "ωB97M-V": 8.2}, {"member": "RuMeCl (X = Me)", "note": "The triplet of RuMeCl lies too close to its quintet to be sure of its spin.", "ωB97M-V": 10.3}, {"member": "RuFCl (X = F)", "ωB97M-V": 7.1}, {"member": "RuCl2 (X = Cl)", "ωB97M-V": 9.79}, {"member": "RuClBr (X = Br)", "ωB97M-V": 11.2}, {"member": "RuCl(NH2) (X = NH2, amido)", "ωB97M-V": 9.72}, {"member": "RuCl(OH) (X = OH, hydroxo)", "ωB97M-V": 8.26}]}]}